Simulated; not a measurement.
{"formula": "Nb3CrRu2", "space_group": "Cmmm", "property": "Bader charges", "method": {"name": "r²SCAN, with Bader's analysis of the density", "program": "our DFT code", "known_error": "In our tests on over 100 crystals, our DFT code's and VASP's mean charges of an element differed by 0.01 e in the median, and by about 0.3 e at most, in perchlorates, where our DFT code's match a calculation with all the electrons."}, "notes": ["Sites are numbered by element in the order of the structure's list, and are given only where an element's atoms differ by 0.05 e or more.", "A Bader charge is not an oxidation state: in a salt it's usually smaller, and in an alloy it also counts how the atoms share the space.", "Our own script averages the atoms' charges, and gives any maximum of the density on a bond between two like atoms of a non-metal or metalloid to those atoms.", "Electrons between the atoms, as in an electride, count as an atom's unless the density has a maximum there.", "The remaining notes are on the crystal's structure and ground state.", "r²SCAN puts the magnetic metals Cr, Fe and Co too low in energy beside many of their compounds, so one that has been made can seem unstable, most of all where that element is among its competing phases."], "values": {"mean_charges_e": {"Nb": 0.91, "Cr": -0.21, "Ru": -1.26}, "charges_of_unlike_sites_e": {"Nb1": 1.0, "Nb2": 0.86, "Ru1": -1.43, "Ru2": -1.11, "Ru3": -1.25}, "mean_basin_volumes_Å3": {"Nb": 13.9, "Cr": 13.1, "Ru": 18.7}}, "structure": {"cell": {"a": 4.422, "b": 13.256, "c": 6.294}, "sites": [["Nb", "4k", 0, 0, 0.2433], ["Nb", "8n", 0, 0.3302, 0.2403], ["Cr", "4i", 0, 0.1658, 0], ["Ru", "2b", 0.5, 0, 0], ["Ru", "2c", 0.5, 0, 0.5], ["Ru", "4j", 0, 0.1655, 0.5]], "relaxed_in": "r²SCAN", "starting_structure": "a calculated one from the Alexandria database"}, "ground_state": {"method": "r²SCAN", "program": "our DFT code", "energy_above_hull_meV_per_atom": 42, "magnetic_order": "none"}, "run_times": {"this_property": ["Our DFT code, r²SCAN single point with Bader charges (12 atoms, 480 k-points): 57 s on 4 vCPUs (AMD EPYC)."]}}